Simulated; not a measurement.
{"formula": "Tl2PbNpI8", "space_group": "P2/m", "property": "magnetic ground state among collinear orders", "method": {"name": "r²SCAN+U (U = 1 eV on Np)", "program": "dft", "known_error": "Our tests don't give its error for the magnetic order of a compound of Np or Pu, and it can choose the wrong order, or give one to a crystal that really has none."}, "notes": ["The moments are spins alone, and a site's is that within a sphere whose radius is about 0.4 of its atom's shortest bond.", "A label such as I2 counts that element's sites, in the structure's order.", "The values with spin–orbit coupling rest on a further run, with no atom moved and the spins started along c. All the others leave it out. A small change in an actinide's spin doesn't show that the coupling matters little.", "The moments on neptunium are the spins alone, without the orbital moment, which opposes the spin and is usually as large or larger. The real moments on neptunium, and their order, may be quite different, or they may vanish."], "caution": "Some of these results are doubtful; see the notes after them.", "structure": {"cell": {"a": 7.466, "b": 9.377, "c": 8.174, "beta": 90.87}, "sites": [["Tl", "2i", 0, 0.2463, 0], ["Pb", "1g", 0.5, 0, 0.5], ["Np", "1h", 0.5, 0.5, 0.5], ["I", "2m", 0.2588, 0, 0.1735], ["I", "2n", 0.2935, 0.5, 0.1878], ["I", "4o", 0.2587, 0.2671, 0.6336]], "relaxed_in": "r²SCAN+U (U = 1 eV on Np)", "starting_structure": "a calculated one from the Alexandria database"}, "values": {"magnetic_order": "antiferromagnetic", "kind_of_order_is_decided_in_this_method": false, "net_moment_μB_per_formula_unit": 0.0, "site_moments_μB": {"Np": [3.2, -3.2], "I2": [0.06, -0.06], "I3": [0.04, -0.04]}, "with_spin_orbit": {"sizes_of_spin_moments_μB": {"Np": 3.04}}, "without_it_on_the_same_k_points": {"sizes_of_spin_moments_μB": {"Np": 3.2}}, "list_of_orders": [{"order": "the ground state's order (spins opposed in all of the Np–Np pairs at 7.47 Å, none at 8.17 Å and none at 9.38 Å)", "energy_meV_per_magnetic_atom": -0.6}, {"order": "spins opposed in all of the Np–Np pairs at 7.47 Å, none at 8.17 Å and all at 9.38 Å", "energy_meV_per_magnetic_atom": -0.6}, {"order": "spins opposed in all of the Np–Np pairs at 7.47 Å, all at 8.17 Å and all at 9.38 Å", "energy_meV_per_magnetic_atom": -0.5}, {"order": "spins opposed in all of the Np–Np pairs at 7.47 Å, all at 8.17 Å and none at 9.38 Å", "energy_meV_per_magnetic_atom": -0.4}, {"order": "parallel spins", "energy_meV_per_magnetic_atom": 0}]}, "ground_state": {"method": "r²SCAN+U", "program": "dft", "energy_above_hull_meV_per_atom": 60}, "notes_on_the_results": {"notes": ["By their coarse meshes of k-points, the list's energies can be several meV off.", "The magnetic order is undecided, since the lowest states are too close to rank with confidence. One of them has a net moment of 3.0 μB per formula unit, and the values are for another. Spins are opposed in all of the Np–Np pairs at 7.47 Å and in none at 8.17 Å. The spins form alternating (100) layers, 7.5 Å apart. With its spins parallel, the net moment is 3.00 μB per formula unit, which counts the spin outside the spheres too. The spins lie 7.5 Å or more apart and hardly couple, so they would be paramagnetic at all but the lowest temperatures.", "This is the lowest state found from eight collinear starts. The list's distances and energies, per Np, are from rougher runs with fewer k-points, on the structure relaxed from parallel spins. With the full k-points, and relaxed only where that promised a gain, this state lies 0.6 meV per Np below parallel spins. Relaxing this order promised next to no gain, so its structure is the one to which the parallel start relaxed. The gap depends on the order: in r²SCAN+U and on the same k-points, another state, with a net moment of 3.0 μB per formula unit, has a gap that is 0.10 eV narrower. The list leaves out further states, from −0.2 up.", "The electrons with a U may settle in several states, and this is the lowest that a search found in this cell. A run that starts from free atoms' orbitals, with high parallel spins, ends instead in another insulating state. That lies 13 meV per atom above the lowest state that a search of the orbitals finds, with both on a starting guess that a learned potential had relaxed and DFT hadn't.", "The ground state's band edges weren't searched for again with spin–orbit coupling, so its gap with that may be too wide."]}}